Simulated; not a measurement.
{"formula": "Sc3Co2Ge3", "space_group": "Cmcm", "property": "magnetic ground state among collinear orders", "method": {"name": "r²SCAN", "program": "dft", "known_error": "On metals of V to Ni other than oxides and halides in our tests, it told rightly whether a magnet has a net moment or is an antiferromagnet in 82 of 96, made strong magnets' net moments 14% too large on average, and gave moments to 13 of 22 that have no magnetic order. Its competing phases and elements may have used one too. Put on one zero, their energies agreed within 0.13 meV per atom in nine of ten, but about one magnetic run in fifty ended in another state."}, "notes": ["The moments are spins alone, and a site's is that within a sphere whose radius is about 0.4 of its atom's shortest bond.", "A label such as Sc1 counts that element's sites, in the structure's order.", "r²SCAN puts the magnetic metals Cr, Fe and Co too low in energy beside many of their compounds, so one that has been made can seem unstable, most of all where that element is among its competing phases.", "r²SCAN can give a metal moments that are too large, or that the real one lacks, and can choose the wrong order."], "caution": "Some of these results are doubtful; see the notes after them.", "structure": {"cell": {"a": 4.029, "b": 9.962, "c": 13.129}, "sites": [["Sc", "4c", 0, 0.1429, 0.25], ["Sc", "8f", 0, 0.4179, 0.1108], ["Co", "8f", 0, 0.2873, 0.5874], ["Ge", "4c", 0, 0.8413, 0.25], ["Ge", "8f", 0, 0.116, 0.0429]], "relaxed_in": "r²SCAN", "starting_structure": "a measured one from the Crystallography Open Database"}, "values": {"magnetic_order": "antiferromagnetic", "kind_of_order_is_decided_in_this_method": true, "net_moment_μB_per_formula_unit": 0.0, "site_moments_μB": {"Sc1": [0.07, -0.07], "Co": [1.07, -1.07]}, "list_of_orders": [{"order": "the ground state's order (spins opposed in none of the Co–Co pairs at 3.14 Å, none at 4.27 Å and all at 4.82 Å)", "energy_meV_per_magnetic_atom": -7.5}, {"order": "parallel spins", "energy_meV_per_magnetic_atom": 0}, {"order": "spins opposed in none of the Co–Co pairs at 3.14 Å, all at 4.27 Å and all at 4.82 Å", "energy_meV_per_magnetic_atom": 10.1}, {"order": "spins opposed in none of the Co–Co pairs at 3.14 Å, all at 4.27 Å and none at 4.82 Å", "energy_meV_per_magnetic_atom": 16.8}, {"order": "spins opposed in all of the Co–Co pairs at 3.14 Å, none at 4.27 Å and all at 4.82 Å", "energy_meV_per_magnetic_atom": 46}]}, "ground_state": {"method": "r²SCAN", "program": "dft", "energy_above_hull_meV_per_atom": 12}, "notes_on_the_results": {"notes": ["By their coarse meshes of k-points, the list's energies can be several meV off.", "Spins are parallel out to 4.27 Å, and opposed in all of the Co–Co pairs at 4.82 Å and in all at 5.37 Å.", "This is the lowest state found from 15 collinear starts. The list's distances and energies, per Co, are from rougher runs with fewer k-points, on the structure relaxed from parallel spins. With the full k-points, and relaxed only where that promised a gain, this state lies 6.5 meV per Co below parallel spins. Relaxing this order promised next to no gain, so its structure is the one to which the parallel start relaxed. The list leaves out further states, from +19.7 up."]}}